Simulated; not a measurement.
{"formula": "Ca4Al6O12(SO4)", "space_group": "I-43m", "property": "band gap under pressure", "method": {"name": "r²SCAN, from cells of slightly less and more volume with the shape and atoms relaxed, at 0 K", "program": "dft", "known_error": "In our tests of r²SCAN on nine mostly stiff crystals without moments, the gap's dE/d ln V was on average 1.0 eV from the measured one and its dE/dP 7 meV per GPa, though a soft crystal's error per GPa can be many times that."}, "notes": ["The remaining notes are on the crystal's structure and ground state.", "The gap in r²SCAN is typically 20 to 30% too narrow, by our tests."], "structure": {"cell": {"a": 9.328}, "sites": [["Ca", "8c", 0.2356, 0.2356, 0.2356], ["Al", "12d", 0.25, 0.5, 0], ["S", "2a", 0, 0, 0], ["O", "8c", 0.0918, 0.0918, 0.0918], ["O", "24g", 0.157, 0.157, 0.5372]], "relaxed_in": "r²SCAN", "starting_structure": "a calculated one from the Alexandria database"}, "values": {"gap_slope_with_pressure_meV_per_GPa": 51.4, "gap_slope_with_log_volume_eV": -4.95, "least_direct_gap_slope_with_log_volume_eV": -4.95, "hydrostatic_bulk_modulus_GPa": 96.4}, "ground_state": {"method": "r²SCAN", "program": "dft", "energy_above_hull_meV_per_atom": 53, "band_gap_eV": 4.75, "magnetic_order": "none"}, "notes_on_the_results": {"notes": ["With 2% less and more volume (steps of 0.02 in ln V), and the shape and atoms relaxed, the pressure changes by +2.00 and −1.86 GPa, which is a bulk modulus of 96.4 GPa.", "The r²SCAN gap changes by +100 meV when squeezed and by −98 meV when stretched, so dE/d ln V is −4.95 eV and dE/dP is 51.4 meV per GPa.", "The gap stays direct, so the least direct gap has nearly the same slope.", "The remaining notes are on the crystal's structure and ground state.", "Another structure of this formula, one from the Materials Project in space group Aem2, lies 43 meV per atom below the crystal."]}, "run_times": {"this_property": ["r²SCAN relaxation in a fixed cell, 3 runs (27 atoms, 5×5×5 k-mesh): from 7 s (1 step) to 16 s (4 steps) on 16 vCPUs (Intel Xeon), summing to 36 s.", "r²SCAN single point with band energies, 3 runs (27 atoms, 3×3×3 k-mesh, bands at 8 k-points): 19 s each on 4 vCPUs (Intel Xeon), summing to 57 s.", "Together these used 13 vCPU-minutes."]}}